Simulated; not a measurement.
{"formula": "Mn14FeCo", "space_group": "P4/mmm", "property": "magnetocrystalline anisotropy and orbital moments", "method": {"name": "r²SCAN with spin–orbit coupling, in the projected form, by second variation, summed by tetrahedra, without the spins' canting", "program": "dft", "known_error": "On 20 ferromagnetic metals in our tests, given their measured structures and orders, it had the measured easy direction for 16 and the anisotropy constant within a factor of two for 10, but another order can reverse its sign. r²SCAN has no unique form for spins that can tilt. On 60 random magnets with small cells, in the DFT code but with smearing, older PAW data and coarser k-meshes, the spin–orbit part in its multicollinear form, which we trust less, differed from the projected form's by a median of 21%, and had the other sign for 6."}, "notes": ["The anisotropy is for 0 K, and includes the dipolar energy. We haven't tested the orbital moments against measurements.", "The remaining notes are on the crystal's structure and ground state.", "r²SCAN puts the magnetic metals Cr, Fe and Co too low in energy beside many of their compounds, so one that has been made can seem unstable, most of all where that element is among its competing phases.", "A non-collinear magnetic order, of which none was calculated, may be lower.", "r²SCAN can give a metal moments that are too large, or that the real one lacks, and can choose the wrong order.", "r²SCAN's large moments on Mn made several metals' volumes over 5% too large in our tests."], "caution": "The crystal's structure or ground state is in some doubt; see the notes after the results.", "values": {"anisotropy_constant_MJ_per_m3": -0.85, "anisotropy_energy_meV_per_magnetic_atom": -0.073, "easy_plane_at_right_angles_to": "c", "direction_is_clear_of_the_k_point_error": true, "field_that_turns_it_out_of_the_plane_T": 4.1, "spin_magnetisation_T": 0.53, "orbital_moments_μB": {"spins along c": {"Mn2": 0.009, "Mn1": 0.009, "Mn4": 0.007, "Mn3": 0.01, "Mn5": 0.008, "Fe": 0.029, "Co": 0.057}, "spins along [110]": {"Mn2": 0.008, "Mn1": 0.009, "Mn4": 0.007, "Mn3": 0.011, "Mn5": 0.008, "Fe": 0.048, "Co": 0.053}}}, "structure": {"cell": {"a": 5.495, "c": 7.287}, "sites": [["Mn", "1a", 0, 0, 0], ["Mn", "1c", 0.5, 0.5, 0], ["Mn", "2e", 0, 0.5, 0.5], ["Mn", "2f", 0, 0.5, 0], ["Mn", "8r", 0.2505, 0.2505, 0.259], ["Fe", "1b", 0, 0, 0.5], ["Co", "1d", 0.5, 0.5, 0.5]], "relaxed_in": "r²SCAN", "starting_structure": "a calculated one from the Alexandria database"}, "ground_state": {"method": "r²SCAN", "program": "dft", "energy_above_hull_meV_per_atom": 59, "magnetic_order": "ferrimagnetic"}, "notes_on_the_results": {"notes": ["In the calculated order, spins are opposed in all of the Mn3–Mn5 pairs at 2.62 Å and in none of the Fe–Mn5 pairs at 2.62 Å. An element's sites are numbered as they come in the structure. The real crystal's pattern can be another.", "Spin–orbit coupling is added to the collinear state by second variation. In r²SCAN the spin moments within atomic spheres are Mn2 −3.64, Mn1 −3.67, Mn4 −3.77, Mn3 −3.70, Mn5 3.52, Fe 2.61, Co 1.50 μB. The magnetic atoms are taken to be those of Mn2, Mn1, Mn4, Mn3, Mn5, Fe and Co.", "The spins lie in the plane at right angles to c. Along c they cost 0.073 meV per magnetic atom more, so K = −0.85 MJ/m³, to within about 0.02 from the k-points and how they are summed.", "In meV per magnetic atom, the energy along [110] less that along c is made of +0.024 from spin–orbit coupling in second variation with smearing, +0.003 from removing the smearing and −0.100 from the dipolar fields between the atoms (without a sample's shape). Half the change in each element's spin–orbit energy is Mn +0.034, Fe −0.030, Co +0.020. That splits what two elements cause together equally between them, and would add up to the first part if second order were exact.", "Orbital moments are means over a site's atoms, projected on orthogonalised (Löwdin) atomic orbitals, in second variation, and positive where parallel to the atom's spin.", "It counts as an easy plane, so no magnetic hardness is given.", "The dipolar part is summed over the spin density of the run without spin–orbit coupling. It leaves out each atom's field on itself, taking an atom to be all the points that lie nearest to it.", "In its projected form, r²SCAN sees the spin density only along the direction that is being tested, so a tilt of the spins away from that direction has no exchange field. Symmetry lets the spins cant when they lie along some of these directions. The projected form leaves out the energy of that canting, which can exceed the whole anisotropy, and reverse its sign.", "The finest k-mesh has 1,960 points. The directions' energies are summed on it by tetrahedra, which have no smearing but converge more slowly with the k-mesh. The density, the spin and orbital moments and the elements' shares have a Gaussian smearing of 0.1 eV. The PAW data and the cutoff, of 561 eV, are the defaults of the DFT code.", "The remaining notes are on the crystal's structure and ground state.", "The crystal's relaxation began in space group Cmmm with 16 atoms in the primitive cell, and ended within 0.03 Å of the higher symmetry of space group P4/mmm.", "Another structure of this formula, one from Alexandria in space group Cmmm, lies 17 meV per atom below the crystal."]}, "run_times": {"this_property": ["r²SCAN single point (16 atoms, 245 k-points, spin-polarised): 1.8 min on 8 vCPUs (Intel Xeon).", "NumPy and SciPy, dipolar sum over the spin density: 15 s on 8 vCPUs (Intel Xeon).", "r²SCAN single point with force-theorem magnetic anisotropy, continued from the converged state (16 atoms, 245 k-points, 1,960-point k-mesh for the non-self-consistent bands, spin-polarised): 22 min on 8 vCPUs (Intel Xeon).", "Together these used 3.2 vCPU-hours."]}}